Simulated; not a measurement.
{"formula": "LaCuPH", "space_group": "P4/nmm", "property": "band gap", "method": {"name": "HSE06, without phonons or spin–orbit coupling", "program": "dft", "known_error": "In our tests HSE06 closed several narrow gaps, of up to 0.3 eV, and an optical one of 0.75 eV. A zero can also be false where the real crystal has a lower symmetry."}, "caution": "The crystal's structure or ground state is in some doubt; see the notes after the results.", "values": {"band_gap_eV": 0.0}, "structure": {"origin_choice": 2, "cell": {"a": 3.949, "c": 8.16}, "sites": [["La", "2c", 0.25, 0.25, 0.3163], ["Cu", "2a", 0.75, 0.25, 0], ["P", "2c", 0.25, 0.25, 0.8301], ["H", "2b", 0.75, 0.25, 0.5]], "relaxed_in": "r²SCAN", "starting_structure": "a calculated one from the Alexandria database"}, "ground_state": {"method": "r²SCAN", "program": "dft", "energy_above_hull_meV_per_atom": 0, "band_gap_eV": 0.0, "magnetic_order": "none"}, "notes_on_the_results": {"notes": ["The valence and conduction bands overlap, by at least 0.03 eV.", "The remaining notes are on the crystal's structure and ground state.", "The ground state's bands, in r²SCAN, touch or overlap only slightly, and that functional can close a real gap."]}, "run_times": {"this_property": ["HSE06 single point with band energies (8 atoms, 128 k-points, bands at 4 k-points): 33 s on 16 vCPUs (Intel Xeon).", "HSE06 single point (8 atoms, 128 k-points): 21 s on 16 vCPUs (Intel Xeon).", "Together these used 14 vCPU-minutes."]}}